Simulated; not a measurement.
{"title": "On HfF₄(100), one Hf atom takes 4 OiPr in exchange for the surface's halide", "sort": "ligand exchange", "process": "A model of a step in thermal atomic layer etching. Materials and reagents are varied systematically, so this pair needn't be a known or workable etch.", "surface": "HfF₄(100). The reacting atom is one of the top Hf atoms, chosen for its low coordination. It starts with 6 F as neighbours, of which 1 F is terminal.", "notation": "Each energy is that of its equation's right side less the left, so it's negative where energy is released. What isn't in square brackets is a gas. OiPr is isopropoxide.", "series": [{"series": "On fluorides and fluorinated surfaces, a metal atom takes 4 OiPr in exchange for the surface's halide", "what_changes": "the surface", "here": "HfF₄(100)"}, {"series": "On HfF₄(100), one Hf atom takes 4 of an anionic ligand in exchange for the surface's halide", "what_changes": "the ligand", "here": "OiPr"}, {"series": "On HfF₄(100), one Hf atom takes one OiPr after another", "what_changes": "their number", "here": 4}, {"series": "On fluorides and fluorinated surfaces, a metal atom takes as many OiPr as its valence", "what_changes": "the surface", "here": "HfF₄(100)"}], "method": {"slab": "The slab was cut from the crystal, at r²SCAN+rVV10's lattice, as a stoichiometric and nonpolar one whose ending the learned potential PET-MAD chose. Both its sides were relaxed in r²SCAN+rVV10 before its lowest atoms were held. For this record DFT relaxed all but the 54 held atoms of the slab's 160 (Hf₃₂F₁₂₈), in a periodic cell of 12.51 by 12.51 Å at 104° (1.52 nm²) that is 32.5 Å high.", "dft": "Plane-wave PAW DFT in our DFT code, with a cutoff of 570 eV (around which the plane waves fade out), the Γ point alone, Gaussian smearing of 0.02 eV and a dipole correction. Each gas is one molecule in a box, at the same cutoff. Structures were converged on r²SCAN+rVV10's own forces, to 0.03 eV/Å unless a doubt says otherwise, by our optimiser, in which a learned potential only chooses the next point. Each energy is then a single point with a search for lower electronic states, magnetic ones included. The values in HSE06-D3(BJ), rev-vdW-DF2, RPBE and ωB97M-V are such single points on r²SCAN+rVV10's structures, and not those methods' own minima or saddles. RPBE has no dispersion term, so can put a state that dispersion binds, as it does a large adsorbed molecule, far too high.", "search": "Each changed surface was searched with the potential PET-MAD-S 1.6, learned from r²SCAN without spin, with D3(BJ) added, in 480 to 816 relaxations from random starts, short hot dynamics, ligands placed anew and hops of anions. Only forms in which every ligand is whole and bonded to the reacting atom, and no other metal atom has moved by over 1.6 Å, were counted. Those counts include a deeper search, from new starts and with more moves of anions, for the surface with 3 OiPr on its Hf atom and 3 F fewer, the surface with 4 OiPr on its Hf atom and 4 F fewer and the surface without its Hf atom and 4 F. For the surface with 4 OiPr on its Hf atom and 4 F fewer, DFT also relaxed a form that was found from another start, or on the matching slab of Zr. The vacancy was also searched without the limit on moves, which gained 0.1 eV at most. Molecules' shapes and spins were searched with the learned potential OrbMol-v2. DFT relaxed the lowest one or few of each, and its own lowest is given. A lower form may exist.", "crystal": "The bulk crystal is HfF₄ in the space group C2/c, relaxed in r²SCAN+rVV10, with a 3×3×4 mesh of k-points."}, "known_errors": ["This sort missed our check against the temperatures at which chlorosilanes and TiCl₄ begin to etch fluoride powders, which tests only an order. Over 17 cases, the energy of an atom's whole removal from one flat face in r²SCAN+rVV10 put 28 of 38 like pairs (74%) in the measured order, where the mark was 75% and chance gives 50%. Those cases rest on seven slabs, and no other ligand or sort of surface was tested.", "A search with twice the effort and another seed led DFT to a form of one of the changed surfaces over 0.1 eV lower in 11 of 46 repeated cases (by up to 1.33 eV). Those repeats were made without any deeper search. On halides, slabs with 1.5 to 2.1 times the atoms changed 12 cases' energies by 0.076 eV on average (2.1% of their mean size), and by at most 0.22. VASP, on the same structures and where it found the same total moments, changed 26 cases' energies by 0.035 eV on average (1.3% of their mean size), and by at most 0.18. A finer k-mesh changed 24 cases' energies by 0.007 eV on average (0.2% of their mean size), and by at most 0.08.", "With two or more ligands on the atom, one search alone can miss a far lower form. ", "Molecules and crystals passed our check of the changes between like cases, against measured or tabulated enthalpies, which include the vibrations that these energies lack. r²SCAN+rVV10's mean errors, with their shares of the enthalpies' mean size, were 0.17 eV (5%) for 19 sublimations of halides, 0.10 eV (9%) for 13 gaseous dimers and adducts, 0.31 eV (33%) for 9 gas reactions that each exchange two to four F for Cl (half of it from InF₃ alone) and 0.33 eV (35%) for 4 reactions that form gaseous acetylacetonates. In the first two groups its values mostly lie above the enthalpies. On r²SCAN+rVV10's structures the four shares were 4, 8, 50 and 52% in HSE06-D3(BJ); 11, 10, 39 and 46% in rev-vdW-DF2; 43, 42, 41 and 53% in RPBE; 4, 5, 35 and 24% in ωB97M-V.", "Energies are electronic ones, extrapolated to no smearing, with no zero-point, thermal or entropy terms and no spin–orbit coupling. They hold for this slab and coverage, and the slab's size wasn't varied for this case.", "These are differences between minima. No barrier was calculated, nor any decomposition of the ligands, and each gas is the one written molecule, though some would condense or form larger ones."], "values": [{"quantity": "energy to take up the last ligand from its acid", "definition": "[the surface with 3 OiPr on its Hf atom and 3 F fewer] + iPrOH → [the surface with 4 OiPr on its Hf atom and 4 F fewer] + HF", "eV": {"r²SCAN+rVV10": 0.33, "HSE06-D3(BJ)": 0.1, "rev-vdW-DF2": 0.02, "RPBE": -0.27, "ωB97M-V": 0.3}, "agreement": "The 4 methods with dispersion agree on the sign, and span 0.31 eV, or 94% of r²SCAN+rVV10's value. RPBE, without dispersion, has the opposite sign to r²SCAN+rVV10."}, {"quantity": "energy for the atom to leave with its ligands", "definition": "[the surface with 4 OiPr on its Hf atom and 4 F fewer] → [the surface without its Hf atom and 4 F] + Hf(OiPr)₄", "eV": {"r²SCAN+rVV10": 4.43, "HSE06-D3(BJ)": 4.07, "rev-vdW-DF2": 3.61, "RPBE": 0.53, "ωB97M-V": 4.54}, "agreement": "The 4 methods with dispersion agree on the sign, and span 0.93 eV, or 21% of r²SCAN+rVV10's value. RPBE, without dispersion, has the same sign as r²SCAN+rVV10."}, {"quantity": "energy for the atom to leave as its plain halide", "definition": "[the starting surface] → [the surface without its Hf atom and 4 F] + HfF₄", "eV": {"r²SCAN+rVV10": 3.65, "HSE06-D3(BJ)": 3.23, "rev-vdW-DF2": 2.69, "RPBE": 0.81, "ωB97M-V": 3.69}, "agreement": "The 4 methods with dispersion agree on the sign, and span 1.00 eV, or 27% of r²SCAN+rVV10's value. RPBE, without dispersion, has the same sign as r²SCAN+rVV10."}, {"quantity": "energy of the whole removal from this site", "definition": "[the starting surface] + 4 iPrOH → [the surface without its Hf atom and 4 F] + Hf(OiPr)₄ + 4 HF", "eV": {"r²SCAN+rVV10": 5.42, "HSE06-D3(BJ)": 4.77, "rev-vdW-DF2": 4.36, "RPBE": 3.02, "ωB97M-V": 5.32}, "agreement": "The 4 methods with dispersion agree on the sign, and span 1.06 eV, or 20% of r²SCAN+rVV10's value. RPBE, without dispersion, has the same sign as r²SCAN+rVV10."}, {"quantity": "energy of the whole removal from the bulk crystal", "definition": "[one Hf atom's share of the bulk crystal] + 4 iPrOH → Hf(OiPr)₄ + 4 HF", "eV": {"r²SCAN+rVV10": 4.5, "HSE06-D3(BJ)": 3.92, "rev-vdW-DF2": 3.65, "RPBE": 2.7, "ωB97M-V": 4.41}, "agreement": "The 4 methods with dispersion agree on the sign, and span 0.85 eV, or 19% of r²SCAN+rVV10's value. RPBE, without dispersion, has the same sign as r²SCAN+rVV10."}], "notes": ["In the search for the surface with 3 OiPr on its Hf atom and 3 F fewer, the learned potential met a form 0.75 eV below its own lowest, in which a ligand was no longer bonded to the reacting atom, and which DFT didn't calculate. That form was passed over, so the state may be metastable.", "In the search for the surface with 4 OiPr on its Hf atom and 4 F fewer, the learned potential met a form 0.24 eV below the given one, in which a ligand was no longer bonded to the reacting atom, and which DFT didn't calculate. That form was passed over, so the state may be metastable.", "With 4 OiPr, the Hf atom has moved 2.8 Å from its site, and is already partly removed."], "states": {"about": "All of these are r²SCAN+rVV10's, unless a key names another method. An atom's number is its place in the cell, and a bonded neighbour is any atom within about 1.3 times the sum of the covalent radii. A slab's gap and edges are those of the whole thin slab at its k-points, surface states and underside included, so they aren't the material's own. Where a molecule has no bound empty level, its LUMO is a state of its box. The dipole is the whole cell's, and is positive where its positive end is on top. Numbers differ from state to state. Positions are those of the reacting atom, its ligands and their bonded neighbours, or of the atoms around a vacancy, with the vacuum along +z.", "each": [{"state": "the starting surface", "formula": "Hf₃₂F₁₂₈", "bonded_neighbours_Å": {"Hf30": "F148 1.87, F128 2.01, F134 2.02, F117 2.02, F139 2.04, F109 2.11"}, "bonds_that_tie_it_to_the_surface_Å": {"Hf30": [2.01, 2.02, 2.02, 2.04, 2.11]}, "bader_charges_e": {"Hf30": 2.91}, "gap_eV": {"r²SCAN+rVV10": 6.05, "HSE06-D3(BJ)": 7.61}, "band_edges_from_the_vacuum_eV": {"r²SCAN+rVV10": {"highest_filled": -10.83, "lowest_empty": -4.78}, "HSE06-D3(BJ)": {"highest_filled": -11.99, "lowest_empty": -4.38}}, "dipole_e_Å": 0.0, "positions_Å": "Hf30 4.20 6.51 17.83; F109 5.38 6.00 16.17; F117 4.10 4.52 18.15; F128 5.95 7.34 18.35; F134 3.69 8.34 17.14; F139 2.76 6.08 16.46; F148 3.32 6.80 19.46"}, {"state": "the surface with 3 OiPr on its Hf atom and 3 F fewer", "formula": "Hf₃₂C₉H₂₁O₃F₁₂₅", "other_starts_relaxed_by_dft_lie_higher_by_eV": [0.01, 0.09, 0.15], "bonded_neighbours_Å": {"Hf30": "O158 1.89, O180 1.93, O169 2.40, F137 2.19, F109 2.20, F132 2.24, F140 2.24"}, "bonds_that_tie_it_to_the_surface_Å": {"Hf30": [2.19, 2.2, 2.24, 2.24]}, "ligands'_bonds_to_metal_atoms_Å": ["OiPr: O158–Hf30 1.89", "OiPr: O169–Hf24 2.03, O169–Hf30 2.40", "OiPr: O180–Hf30 1.93"], "rise_from_its_starting_place_Å": 0.19, "bader_charges_e": {"Hf30": 2.77, "O158": -1.19, "O169": -1.22, "O180": -1.19, "sum over the ligands": -1.74}, "gap_eV": {"r²SCAN+rVV10": 3.5, "HSE06-D3(BJ)": 4.7}, "dipole_e_Å": 1.08}, {"state": "the surface with 4 OiPr on its Hf atom and 4 F fewer", "formula": "Hf₃₂C₁₂H₂₈O₄F₁₂₄", "other_starts_relaxed_by_dft_lie_higher_by_eV": [0.09, 1.37, 1.42, 1.94, 2.08], "bonded_neighbours_Å": {"Hf30": "O190 1.89, O179 1.89, O168 2.13, O157 2.17, F144 2.21, F126 2.23"}, "bonds_that_tie_it_to_the_surface_Å": {"Hf30": [2.21, 2.23]}, "ligands'_bonds_to_metal_atoms_Å": ["OiPr: O157–Hf29 2.04, O157–Hf30 2.17", "OiPr: O168–Hf21 2.10, O168–Hf30 2.13", "OiPr: O179–Hf30 1.89", "OiPr: O190–Hf30 1.89"], "rise_from_its_starting_place_Å": 1.72, "bader_charges_e": {"Hf30": 2.71, "O157": -1.22, "O168": -1.23, "O179": -1.23, "O190": -1.23, "sum over the ligands": -2.36}, "gap_eV": {"r²SCAN+rVV10": 3.33, "HSE06-D3(BJ)": 4.51}, "band_edges_from_the_vacuum_eV": {"r²SCAN+rVV10": {"highest_filled": -6.72, "lowest_empty": -3.39}, "HSE06-D3(BJ)": {"highest_filled": -7.5, "lowest_empty": -2.99}}, "dipole_e_Å": 1.16, "positions_Å": "Hf21 7.45 8.67 17.91; Hf29 2.59 10.15 16.98; Hf30 4.34 8.71 19.55; F126 5.88 9.89 18.44; F144 3.66 8.50 17.46; O157 2.90 10.23 19.00; C158 2.08 11.15 19.82; C159 1.00 10.37 20.51; C160 2.97 11.91 20.77; H161 1.63 11.85 19.11; H162 1.44 9.66 21.22; H163 0.37 11.06 21.07; H164 0.36 9.83 19.81; H165 3.86 12.30 20.26; H166 2.41 12.76 21.16; H167 3.28 11.27 21.59; O168 6.00 7.53 18.92; C169 6.38 6.20 19.38; C170 5.33 5.22 18.95; C171 6.59 6.22 20.88; H172 7.34 5.96 18.90; H173 4.39 5.45 19.45; H174 5.14 5.28 17.88; H175 5.63 4.21 19.22; H176 7.33 6.96 21.17; H177 5.64 6.45 21.39; H178 6.92 5.23 21.22; O179 5.03 9.48 21.14; C180 5.77 10.11 22.17; C181 7.17 10.41 21.68; C182 5.76 9.22 23.40; H183 5.26 11.05 22.40; H184 7.14 11.05 20.79; H185 7.74 10.93 22.45; H186 7.70 9.49 21.42; H187 6.27 8.28 23.19; H188 6.27 9.71 24.23; H189 4.73 9.00 23.71; O190 3.19 7.38 20.24; C191 2.37 6.46 20.94; C192 0.99 6.46 20.32; C193 2.37 6.82 22.42; H194 2.82 5.47 20.82; H195 1.06 6.26 19.25; H196 0.49 7.42 20.47; H197 0.37 5.68 20.77; H198 1.92 7.81 22.57; H199 3.38 6.83 22.81; H200 1.78 6.09 22.98"}, {"state": "iPrOH", "formula": "C₃H₈O", "bonded_neighbours_Å": {"H1": "O2 0.96"}, "bader_charges_e": {"H1": 0.55, "O2": -1.11}}, {"state": "HF", "formula": "HF", "bonded_neighbours_Å": {"H1": "F2 0.92"}, "bader_charges_e": {"H1": 0.72, "F2": -0.72}}, {"state": "the surface without its Hf atom and 4 F", "formula": "Hf₃₁F₁₂₄", "other_starts_relaxed_by_dft_lie_higher_by_eV": [0.05, 0.13, 0.31], "bonded_neighbours_Å": {"F136": "Hf30 1.91", "F115": "Hf24 1.88", "Hf21": "F126 1.88, F138 1.89, F108 2.01, F109 2.11, F125 2.13, F112 2.14", "Hf24": "F115 1.88, F140 1.89, F141 2.03, F116 2.07, F121 2.11, F130 2.13", "Hf29": "F143 1.86, F129 2.03, F123 2.05, F128 2.06, F127 2.06, F137 2.08", "Hf22": "F52 2.02, F50 2.03, F112 2.04, F53 2.04, F45 2.08, F118 2.08, F111 2.09", "F126": "Hf21 1.88", "Hf25": "F139 1.88, F131 1.91, F122 2.13, F141 2.14, F117 2.15, F114 2.16, F108 2.20"}, "gap_eV": {"r²SCAN+rVV10": 5.8, "HSE06-D3(BJ)": 7.39}, "dipole_e_Å": -0.1, "positions_Å": "Hf21 -1.84 -3.47 17.81; Hf22 -2.16 -6.42 15.01; Hf24 2.93 2.53 17.92; Hf25 -0.41 0.39 17.89; Hf29 2.57 10.26 16.90; F115 2.97 4.06 19.01; F126 -1.27 -4.56 19.22; F136 2.88 6.15 16.21"}, {"state": "Hf(OiPr)₄", "formula": "HfC₁₂H₂₈O₄", "bonded_neighbours_Å": {"Hf1": "O24 1.92, O35 1.92, O2 1.92, O13 1.92"}, "bader_charges_e": {"Hf1": 2.64, "O2": -1.27, "O13": -1.27, "O24": -1.27, "O35": -1.27}, "homo_lumo_gap_eV": {"r²SCAN+rVV10": 5.92, "HSE06-D3(BJ)": 6.41}, "positions_Å": "Hf1 8.76 10.14 10.84; O2 7.94 9.06 9.48; C3 7.76 8.23 8.36; C4 7.77 9.07 7.09; C5 8.84 7.16 8.33; H6 6.78 7.74 8.46; H7 7.56 8.46 6.21; H8 8.74 9.55 6.97; H9 7.01 9.86 7.16; H10 9.83 7.62 8.25; H11 8.71 6.49 7.48; H12 8.81 6.57 9.25; O13 7.82 9.91 12.50; C14 7.26 10.14 13.77; C15 8.20 9.61 14.84; C16 6.98 11.63 13.94; H17 6.31 9.59 13.83; H18 7.77 9.74 15.83; H19 9.15 10.15 14.80; H20 8.40 8.55 14.68; H21 7.92 12.19 13.88; H22 6.52 11.83 14.91; H23 6.32 11.98 13.15; O24 10.59 9.62 11.04; C25 11.93 9.46 11.45; C26 12.01 9.46 12.97; C27 12.78 10.56 10.84; H28 12.28 8.49 11.08; H29 11.37 8.68 13.38; H30 11.67 10.42 13.36; H31 13.03 9.28 13.31; H32 12.45 11.53 11.20; H33 12.69 10.55 9.75; H34 13.83 10.43 11.10; O35 8.71 11.99 10.33; C36 8.82 13.22 9.67; C37 10.27 13.68 9.69; C38 8.29 13.09 8.25; H39 8.20 13.95 10.21; H40 10.90 12.97 9.16; H41 10.37 14.66 9.22; H42 10.62 13.76 10.72; H43 7.26 12.73 8.26; H44 8.32 14.04 7.72; H45 8.89 12.36 7.69"}, {"state": "HfF₄", "formula": "HfF₄", "bonded_neighbours_Å": {"Hf1": "F5 1.89, F2 1.89, F4 1.89, F3 1.89"}, "bader_charges_e": {"Hf1": 2.78, "F5": -0.69}}]}, "run_times": ["r²SCAN+rVV10 relaxation in our DFT code, with the learned potential PET-MAD choosing the steps, 19 runs (155 to 200 atoms): 59 to 696 s each on 16 vCPUs (AMD EPYC, Intel Xeon).", "r²SCAN+rVV10 single point in our DFT code, with a search for lower electronic states, 19 runs (155 to 200 atoms): 144 to 461 s each on 16 vCPUs (AMD EPYC, Intel Xeon).", "search for low forms with the learned potential PET-MAD and D3(BJ), 9 runs (155 to 200 atoms): 2,219 to 14,073 s each on 16 vCPUs (AMD EPYC, Intel Xeon).", "search for low forms with the learned potential PET-MAD and D3(BJ), 3 runs (155 to 160 atoms): 2,916 to 3,122 s each on 32 vCPUs (AMD EPYC).", "rev-vdW-DF2 single point in our DFT code, with a search for lower electronic states, 5 runs (155 to 200 atoms): 68 to 354 s each on 16 vCPUs (AMD EPYC, Intel Xeon, Intel Xeon 6975P-C).", "RPBE single point in our DFT code, with a search for lower electronic states, 5 runs (155 to 200 atoms): 55 to 146 s each on 16 vCPUs (AMD EPYC, Intel Xeon 6975P-C).", "HSE06-D3(BJ) single point in our DFT code, with a search for lower electronic states, 2 runs (155 to 160 atoms): 26 to 29 s each on one H200.", "ωB97M-V single point in our DFT code, with a search for lower electronic states, 2 runs (155 to 160 atoms): 72 to 75 s each on one H200.", "HSE06-D3(BJ) single point in our DFT code, with a search for lower electronic states, 3 runs (155 to 200 atoms): 26 to 34 s each on one H100.", "ωB97M-V single point in our DFT code, with a search for lower electronic states, 3 runs (155 to 200 atoms): 77 to 114 s each on one H100.", "search for a molecule's low forms with the learned potential OrbMol-v2, 4 runs (2 to 45 atoms): 16 to 216 s each on 8 vCPUs (AMD EPYC, Intel Xeon).", "r²SCAN+rVV10 relaxation of a molecule in our DFT code, with the learned potential OrbMol-v2 choosing the steps, 4 runs (2 to 45 atoms): 12 to 154 s each on 16 vCPUs (AMD EPYC, Intel Xeon).", "r²SCAN+rVV10 single point of a molecule in our DFT code, with a search for lower electronic states, 3 runs (2 to 12 atoms): 32 to 57 s each on 8 vCPUs (AMD EPYC).", "rev-vdW-DF2 single point of a molecule in our DFT code, with a search for lower electronic states, 3 runs (2 to 12 atoms): 18 to 24 s each on 8 vCPUs (AMD EPYC).", "RPBE single point of a molecule in our DFT code, with a search for lower electronic states, 3 runs (2 to 12 atoms): 9 to 14 s each on 8 vCPUs (AMD EPYC).", "HSE06-D3(BJ) single point of a molecule in our DFT code, with a search for lower electronic states, 2 runs (2 to 12 atoms): 19 to 32 s each on 8 vCPUs (AMD EPYC).", "a run of our DFT code that needed more memory (12 atoms): 41 s on 8 vCPUs (AMD EPYC).", "ωB97M-V single point of a molecule in our DFT code, with a search for lower electronic states (12 atoms): 16 s on one H200.", "ωB97M-V single point of a molecule in our DFT code, with a search for lower electronic states (2 atoms): 66 s on 8 vCPUs (AMD EPYC).", "r²SCAN+rVV10 single point of a molecule in our DFT code, with a search for lower electronic states (45 atoms): 106 s on 16 vCPUs (AMD EPYC).", "rev-vdW-DF2 single point of a molecule in our DFT code, with a search for lower electronic states (45 atoms): 51 s on 16 vCPUs (AMD EPYC).", "RPBE single point of a molecule in our DFT code, with a search for lower electronic states (45 atoms): 31 s on 16 vCPUs (AMD EPYC).", "HSE06-D3(BJ) single point of a molecule in our DFT code, with a search for lower electronic states (45 atoms): 168 s on 16 vCPUs (AMD EPYC).", "a run of our DFT code that needed more memory (45 atoms): 273 s on 16 vCPUs (Intel Xeon).", "ωB97M-V single point of a molecule in our DFT code, with a search for lower electronic states, 2 runs (5 to 45 atoms): 17 to 48 s each on one H100.", "HSE06-D3(BJ) single point of a molecule in our DFT code, with a search for lower electronic states (5 atoms): 11 s on one H200.", "r²SCAN+rVV10 single point of the bulk crystal in our DFT code, with a search for lower electronic states (30 atoms): 32 s on 16 vCPUs (AMD EPYC).", "rev-vdW-DF2 single point of the bulk crystal in our DFT code, with a search for lower electronic states (30 atoms): 13 s on 16 vCPUs (AMD EPYC).", "RPBE single point of the bulk crystal in our DFT code, with a search for lower electronic states (30 atoms): 12 s on 16 vCPUs (AMD EPYC).", "HSE06-D3(BJ) single point of the bulk crystal in our DFT code, with a search for lower electronic states (30 atoms): 26 s on one H200.", "ωB97M-V single point of the bulk crystal in our DFT code, with a search for lower electronic states (30 atoms): 43 s on one H200."]}